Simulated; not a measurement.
{"series": "Loss of I from AlIₙ as a radical, in the gas", "what_changes": "the number of ligands, n", "about": "These values are gathered from the members' own records, and the series may have further members that aren't given here. A pair of members is compared in the methods that have both. The methods disagree on it if two put it in opposite orders, each by more than any stated margin, and it's otherwise too close to tell if one is within that margin. Signs are counted likewise. A percentage is null where the mean size is within the margin. Agreement between methods doesn't show that they're right.", "quantities": [{"quantity": "the reaction's enthalpy at 298 K, in kJ/mol", "methods_and_checks": ["Single points, in Gaussian bases, on PBE0-D3(BJ) structures, with shared vibrational and spin–orbit terms. CCSD(T) is in a triple-zeta basis, with MP2's correction to quadruple zeta. A member may never have been made. The check that follows covers only the members that are marked as within it. On 36 measured main-group bond enthalpies (nearly all to H, halogens or alkyls, and none of them to Ga or In), ωB97M-V is off by a mean of 10 kJ/mol (3.1%), and passes the marks that were set beforehand."], "members": [{"member": "AlI3", "ωB97M-V": 314.8, "PBE0-D3(BJ)": 313.1, "r²SCAN-D4": 309.1, "ωB97M(2)": 324.3, "CCSD(T)": 323.6}, {"member": "AlI2", "ωB97M-V": 137.2, "PBE0-D3(BJ)": 176.3, "r²SCAN-D4": 190.1, "ωB97M(2)": 152.0, "CCSD(T)": 156.4}, {"member": "AlI", "ωB97M-V": 355.4, "PBE0-D3(BJ)": 353.6, "r²SCAN-D4": 352.1, "ωB97M(2)": 361.2, "CCSD(T)": 351.4}], "agreement": {"margin": 4.0, "all methods": {"on_each_member's_sign": {"agree": 3, "disagree": 0}, "on_each_pair's_order": {"agree": 3, "disagree": 0}}, "PBE0-D3(BJ) against ωB97M-V": {"on_each_member's_sign": {"agree": 3, "disagree": 0}, "on_each_pair's_order": {"agree": 3, "disagree": 0}, "mean_difference": 11.9, "mean_absolute_difference_as_percent_of_the_mean_size": 5.3, "mean_absolute_difference_in_changes_between_members_as_percent_of_their_mean_size": 18.7}, "r²SCAN-D4 against ωB97M-V": {"on_each_member's_sign": {"agree": 3, "disagree": 0}, "on_each_pair's_order": {"agree": 3, "disagree": 0}, "mean_difference": 14.6, "mean_absolute_difference_as_percent_of_the_mean_size": 7.7, "mean_absolute_difference_in_changes_between_members_as_percent_of_their_mean_size": 26.9}, "ωB97M(2) against ωB97M-V": {"on_each_member's_sign": {"agree": 3, "disagree": 0}, "on_each_pair's_order": {"agree": 3, "disagree": 0}, "mean_difference": 10.0, "mean_absolute_difference_as_percent_of_the_mean_size": 3.7, "mean_absolute_difference_in_changes_between_members_as_percent_of_their_mean_size": 4.1}, "CCSD(T) against ωB97M-V": {"on_each_member's_sign": {"agree": 3, "disagree": 0}, "on_each_pair's_order": {"agree": 3, "disagree": 0}, "mean_difference": 8.0, "mean_absolute_difference_as_percent_of_the_mean_size": 4.0, "mean_absolute_difference_in_changes_between_members_as_percent_of_their_mean_size": 10.6}}}, {"quantity": "the length of the bond that breaks, in Å", "methods_and_checks": ["Relaxed in PBE0-D3(BJ), in the DFT code. On 33 measured gas-phase bond lengths, PBE0-D3(BJ) is off by a mean of 0.009 Å (0.5%), and passes the marks that were set beforehand."], "members": [{"member": "AlI3", "PBE0-D3(BJ)": 2.451}, {"member": "AlI2", "PBE0-D3(BJ)": 2.493}, {"member": "AlI", "PBE0-D3(BJ)": 2.556}]}]}